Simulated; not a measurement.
{"material": "amorphous SiO₂/largely crystalline HfO₂ with an oxide layer of Hg, at 10.9×10¹⁴ cations/cm²", "family": "thinner and thicker dipole layers between amorphous silica and largely crystalline hafnia", "design": {"dopant": "Hg", "codopant": null, "share": 50, "cations": 12}, "added_cations_1e14_per_cm2": {"Hg": 10.88}, "method": "Learned potentials made this structure. NEP89 quenched the two films, and PET-MAD relaxed them, and then, with every mass set to 25 u, melted the middle of the stack at 5000 K, held it at 3200 K for 4.5 ps, cooled it to 1400 K in 9 ps and then to 100 K, and relaxed it. r²SCAN at 500 eV (PAW, Γ point, dipole correction) then relaxed it for up to 12 steps, towards 0.12 eV/Å. Atoms tagged 0 stayed where the potentials put them, and those tagged 2 moved as one body. The undoped stacks' and crystalline oxides' values were calculated beforehand in the DFT code, with the same PAW files. A threshold shift is the vacuum step of a blank, which is the same stack with a layer of HfO₂, less this stack's. The blank's layer has as many cations as this one. What HSE06 adds to the blank is taken from a blank with eight. No cell was tested for whether bonds still join the silica to the hafnia.", "check_against_measurements": "At this dose the method failed its check. With La, Al and Y, mean shifts from the blank were 0.37 V off, where predicting no shift gives 0.29, though the three came out in the measured order. From the stack with no layer, which wasn't the check's zero, they were 0.20 V off. The measured values were interpolated or scaled from other doses, and the other elements and quantities are unchecked at this one. No measured shift was compared for Hg.", "limits": "There is no silicon channel, gate metal or fixed charge, and the layer was put at the interface by hand. The potentials have no explicit long-range electrostatics. PET-MAD's energies favour large dipoles more than r²SCAN's do, so it probably exaggerates differences between layers. The slab's free faces can set its gap. The melt's height is fixed by an assumed volume for each oxide, which the added thickness mostly repeats.", "note": "This is one small glass. Its step scatters from glass to glass by 0.6 to 1.2 V, depending on the layer, so only the mean of many is a prediction. A state's shares are as the DFT code divides it among the atoms, and another division would give other shares.", "zero_of_the_shifts": "The blank only adds HfO₂ to HfO₂, which should shift nothing, yet its vacuum step lies 0.41 ± 0.05 V from that of the stack with no layer, for an unknown cause. So the zero of these shifts is unsure by about that much, and those from the blank were mostly more negative than the measured ones.", "left_out_of_the_mean_because": "the gap was under 0.2 eV", "r2SCAN": {"vacuum_step_hafnia_less_silica_eV": -1.911, "slab_gap_eV": 0.036, "highest_filled_state_shares": {"O": 0.79, "Si": 0.02, "Hf": 0.01, "Hg": 0.18}, "lowest_empty_state_shares": {"O": 0.96, "Si": 0.0, "Hf": 0.03, "Hg": 0.01}, "threshold_shift_V": 0.028, "largest_force_left_eV_per_angstrom": 0.574, "dopants": {"Hg": {"effective_coordination_number": 1.93, "oxygen_bond_angstrom": 2.106, "share_of_its_oxygens_on_Si": 0.56, "share_of_its_oxygens_on_Hf": 0.44}}, "Si_O_Si_bridges": 41, "oxygens_on_one_Si": 14, "O_O_bonds": 1}, "structure_from_the_learned_potentials": {"cell_angstrom": [10.5, 10.5, 31.0], "elements": "O O O Si O O O Si Si Si O O O O Si O O O O O O O O O O Si Si O O O Si Si O Si O O Si O O O Si Si Si O Si O O Si O O O O O O O O Si O Si O O Si Si O Si O Si Si O Si O O O Hf O O Hf O O Hf O O O Hf O O Hf Hf Hf O O Hf Hf O O O Hf Hf O O O O O O O Hf O Hf Hf Hf O O O O O O O Hf O O Hf O O Hf O Hf O O O Hf Hf O Hf O O O O O O O O Hf Hf O Hg Hg O Hg O O O O Hg Hg O O Hg Hg Hg O Hg O O Hg O Hg Hg O", "tags": "100111011010110110000010100110101110001000001010011100100010110000110111221221111112122221112211212222122111121212221111221121111111212112222121111111111111111111111111", "positions_angstrom": [[9.112, 1.471, 16.343], [8.244, 7.063, 5.416], [1.873, 1.411, 7.236], [7.112, 4.521, 18.546], [3.171, 5.384, 12.849], [2.441, 6.227, 10.388], [1.326, 9.439, 7.505], [6.605, 5.646, 11.122], [9.74, 2.768, 9.788], [7.905, 9.722, 8.712], [9.896, 9.731, 14.878], [9.821, 8.393, 6.695], [6.857, 6.9, 12.089], [8.137, 7.614, 16.033], [4.308, 3.884, 6.625], [1.46, 0.316, 12.089], [5.781, 3.029, 10.084], [9.495, 9.501, 9.042], [7.973, 9.884, 5.501], [5.726, 4.216, 5.902], [7.394, 2.097, 5.769], [3.8, 10.243, 7.73], [1.071, 0.232, 16.459], [7.485, 3.846, 7.818], [7.354, 5.756, 9.666], [7.238, 3.66, 6.205], [0.405, 1.994, 6.985], [0.246, 2.332, 10.947], [7.131, 4.227, 11.822], [1.698, 5.361, 7.972], [6.989, 2.77, 11.079], [2.68, 9.256, 8.352], [3.3, 3.809, 10.703], [2.087, 9.437, 11.487], [8.243, 2.311, 10.171], [7.784, 0.582, 7.831], [1.443, 4.853, 6.441], [3.001, 4.612, 5.93], [4.991, 5.673, 10.84], [8.394, 4.509, 5.427], [8.338, 4.94, 8.676], [3.43, 1.327, 7.625], [1.965, 6.646, 8.911], [0.536, 7.417, 8.968], [7.677, 0.08, 11.667], [4.382, 4.26, 8.229], [9.559, 4.365, 9.6], [0.031, 8.687, 8.097], [7.431, 8.528, 7.673], [2.471, 9.663, 9.908], [7.673, 3.366, 15.035], [6.828, 1.462, 12.005], [0.649, 3.451, 6.348], [0.347, 5.81, 5.638], [7.245, 9.962, 10.172], [4.195, 2.248, 6.538], [9.213, 5.822, 5.953], [9.158, 5.789, 7.58], [8.623, 3.043, 16.339], [9.852, 1.128, 6.105], [7.521, 4.364, 20.108], [0.114, 1.204, 12.151], [8.248, 0.815, 6.277], [3.086, 7.684, 8.292], [8.273, 8.459, 6.258], [10.147, 2.132, 8.38], [3.446, 5.316, 11.29], [4.312, 3.318, 9.554], [3.798, 1.894, 9.097], [9.95, 0.068, 16.224], [0.913, 8.351, 11.511], [3.546, 9.947, 17.676], [9.154, 1.05, 23.308], [5.231, 9.887, 24.009], [4.579, 7.81, 19.374], [3.957, 2.744, 25.206], [5.43, 6.208, 23.696], [3.62, 9.98, 20.718], [9.49, 7.857, 22.86], [3.433, 7.92, 21.104], [1.968, 7.982, 19.785], [1.982, 6.529, 21.941], [0.73, 2.648, 21.756], [2.85, 7.77, 24.952], [7.095, 9.541, 12.74], [1.062, 4.42, 23.513], [5.324, 2.674, 23.666], [7.784, 1.008, 24.844], [0.392, 6.417, 23.496], [9.868, 4.056, 16.321], [10.378, 5.38, 21.482], [0.774, 4.468, 17.696], [2.61, 4.423, 24.815], [3.411, 9.725, 25.401], [8.927, 3.768, 23.004], [7.137, 6.948, 22.634], [10.492, 2.619, 23.773], [4.88, 3.037, 19.944], [6.029, 8.156, 24.498], [6.879, 5.995, 25.193], [3.816, 4.328, 23.17], [6.344, 4.393, 23.289], [7.688, 3.255, 17.658], [8.744, 9.529, 24.806], [1.156, 8.365, 24.043], [2.158, 0.81, 21.239], [4.774, 6.194, 21.489], [7.001, 0.768, 21.302], [2.129, 4.395, 21.507], [8.005, 7.629, 24.367], [8.623, 1.784, 20.584], [9.153, 2.678, 25.325], [5.831, 2.477, 21.608], [1.479, 2.753, 25.378], [1.58, 6.179, 25.257], [1.134, 0.762, 23.837], [9.242, 7.544, 19.992], [0.566, 6.679, 19.992], [7.091, 8.644, 19.15], [4.102, 5.129, 20.739], [10.241, 9.858, 23.244], [3.884, 7.798, 23.294], [6.089, 10.062, 16.942], [9.254, 3.704, 20.873], [6.168, 0.065, 25.584], [8.634, 7.605, 17.947], [6.042, 9.41, 21.821], [1.773, 5.018, 19.569], [8.579, 9.864, 21.55], [7.68, 8.185, 21.116], [5.138, 9.743, 18.854], [7.538, 5.941, 17.958], [7.916, 4.321, 24.691], [3.978, 1.992, 18.539], [6.447, 0.946, 23.279], [1.318, 0.907, 19.47], [0.92, 9.877, 21.662], [6.678, 2.76, 25.174], [9.309, 6.054, 24.703], [3.834, 0.948, 23.33], [4.035, 6.036, 25.215], [2.352, 1.082, 17.851], [2.709, 1.144, 24.977], [10.483, 6.5, 18.005], [5.18, 8.129, 12.15], [5.37, 1.478, 16.19], [10.105, 3.735, 19.112], [8.024, 8.62, 14.285], [6.024, 0.908, 19.591], [9.274, 0.299, 11.832], [1.771, 2.849, 17.125], [9.451, 5.834, 13.749], [3.68, 6.505, 18.082], [2.776, 6.839, 14.294], [5.496, 4.326, 18.478], [9.467, 9.657, 17.564], [5.644, 8.314, 15.994], [10.461, 7.078, 12.628], [9.419, 0.448, 19.226], [3.396, 9.054, 12.374], [3.923, 3.649, 16.245], [2.679, 5.358, 16.739], [0.012, 1.994, 13.543], [1.775, 8.865, 15.493], [3.155, 2.711, 20.952], [6.663, 5.145, 15.015], [10.029, 3.933, 13.589], [5.24, 6.615, 14.971]]}, "structure_after_r2SCAN": {"cell_angstrom": [10.5, 10.5, 31.0], "elements": "O O O Si O O O Si Si Si O O O O Si O O O O O O O O O O Si Si O O O Si Si O Si O O Si O O O Si Si Si O Si O O Si O O O O O O O O Si O Si O O Si Si O Si O Si Si O Si O O O Hf O O Hf O O Hf O O O Hf O O Hf Hf Hf O O Hf Hf O O O Hf Hf O O O O O O O Hf O Hf Hf Hf O O O O O O O Hf O O Hf O O Hf O Hf O O O Hf Hf O Hf O O O O O O O O Hf Hf O Hg Hg O Hg O O O O Hg Hg O O Hg Hg Hg O Hg O O Hg O Hg Hg O", "tags": "100111011010110110000010100110101110001000001010011100100010110000110111221221111112122221112211212222122111121212221111221121111111212112222121111111111111111111111111", "positions_angstrom": [[9.058, 1.535, 16.311], [8.244, 7.063, 5.416], [1.873, 1.411, 7.236], [7.161, 4.564, 18.603], [3.218, 5.43, 12.832], [2.447, 6.194, 10.374], [1.326, 9.439, 7.505], [6.608, 5.641, 11.109], [9.745, 2.772, 9.779], [7.905, 9.722, 8.712], [9.812, 9.83, 14.792], [9.821, 8.393, 6.695], [6.826, 6.904, 12.081], [8.235, 7.536, 15.991], [4.308, 3.884, 6.625], [1.457, 0.326, 12.117], [5.796, 3.013, 10.067], [9.495, 9.501, 9.042], [7.973, 9.884, 5.501], [5.726, 4.216, 5.902], [7.394, 2.097, 5.769], [3.8, 10.243, 7.73], [0.98, 0.271, 16.454], [7.485, 3.846, 7.818], [7.369, 5.771, 9.668], [7.238, 3.66, 6.205], [0.405, 1.994, 6.985], [0.267, 2.329, 10.927], [7.127, 4.225, 11.813], [1.698, 5.361, 7.972], [6.993, 2.766, 11.071], [2.68, 9.256, 8.352], [3.328, 3.787, 10.727], [2.187, 9.506, 11.502], [8.258, 2.307, 10.185], [7.784, 0.582, 7.831], [1.443, 4.853, 6.441], [3.001, 4.612, 5.93], [5.003, 5.664, 10.8], [8.394, 4.509, 5.427], [8.338, 4.94, 8.676], [3.43, 1.327, 7.625], [1.965, 6.646, 8.911], [0.536, 7.417, 8.968], [7.69, 0.081, 11.663], [4.382, 4.26, 8.229], [9.556, 4.368, 9.61], [0.031, 8.687, 8.097], [7.431, 8.528, 7.673], [2.468, 9.688, 9.905], [7.765, 3.562, 15.085], [6.842, 1.461, 12.009], [0.649, 3.451, 6.348], [0.347, 5.81, 5.638], [7.246, 9.958, 10.18], [4.195, 2.248, 6.538], [9.213, 5.822, 5.953], [9.158, 5.789, 7.58], [8.718, 3.147, 16.34], [9.852, 1.128, 6.105], [7.756, 4.597, 20.11], [0.112, 1.214, 12.13], [8.248, 0.815, 6.277], [3.086, 7.684, 8.292], [8.273, 8.459, 6.258], [10.147, 2.132, 8.38], [3.47, 5.306, 11.266], [4.322, 3.312, 9.549], [3.798, 1.894, 9.097], [9.861, 0.118, 16.162], [1.181, 8.272, 11.628], [3.398, 9.674, 17.648], [9.258, 1.141, 23.332], [5.334, 9.977, 24.033], [4.337, 8.018, 19.572], [4.06, 2.835, 25.231], [5.533, 6.298, 23.721], [3.706, 10.305, 20.658], [9.59, 7.942, 22.903], [3.022, 8.389, 21.19], [1.727, 8.195, 19.747], [2.013, 6.642, 21.963], [0.875, 2.709, 21.793], [2.953, 7.86, 24.977], [7.127, 9.549, 12.756], [1.166, 4.511, 23.538], [5.427, 2.764, 23.69], [7.887, 1.098, 24.869], [0.496, 6.507, 23.52], [10.084, 3.996, 16.32], [10.51, 5.397, 21.464], [0.947, 4.45, 17.702], [2.713, 4.514, 24.84], [3.514, 9.815, 25.426], [9.029, 3.829, 23.007], [7.194, 7.03, 22.632], [10.595, 2.709, 23.798], [5.002, 2.646, 19.851], [6.133, 8.246, 24.522], [6.982, 6.085, 25.218], [3.92, 4.418, 23.195], [6.448, 4.483, 23.314], [7.87, 3.376, 17.721], [8.847, 9.619, 24.831], [1.259, 8.455, 24.068], [2.176, 1.031, 21.259], [4.704, 6.413, 21.208], [7.198, 0.838, 21.402], [2.146, 4.518, 21.469], [8.108, 7.719, 24.392], [8.774, 1.84, 20.555], [9.256, 2.768, 25.35], [5.932, 2.548, 21.602], [1.582, 2.844, 25.403], [1.684, 6.269, 25.282], [1.237, 0.852, 23.862], [9.167, 7.55, 19.969], [0.49, 6.716, 19.919], [6.982, 8.683, 19.163], [4.249, 5.261, 20.912], [10.345, 9.948, 23.269], [3.987, 7.888, 23.319], [5.967, 10.257, 16.924], [9.356, 3.762, 20.872], [6.271, 0.155, 25.608], [8.553, 7.589, 17.915], [6.173, 9.548, 21.906], [1.934, 5.201, 19.568], [8.757, 9.899, 21.53], [7.668, 8.281, 21.099], [5.06, 9.922, 18.84], [7.325, 6.01, 17.942], [8.02, 4.411, 24.716], [4.183, 1.388, 18.512], [6.55, 1.036, 23.304], [1.286, 0.908, 19.532], [1.418, 9.775, 21.872], [6.781, 2.85, 25.199], [9.412, 6.144, 24.728], [3.937, 1.038, 23.355], [4.138, 6.126, 25.24], [2.293, 0.926, 17.872], [2.813, 1.234, 25.001], [10.397, 6.454, 18.004], [5.197, 8.16, 12.099], [5.398, 1.689, 16.076], [10.364, 3.743, 19.191], [8.056, 8.509, 14.226], [6.267, 0.927, 19.658], [9.292, 0.289, 11.806], [2.067, 2.834, 17.36], [9.26, 5.844, 13.496], [3.552, 6.812, 18.096], [2.782, 6.955, 14.155], [5.591, 4.111, 18.675], [9.322, 9.701, 17.483], [5.601, 8.505, 15.952], [10.433, 7.067, 12.521], [9.23, 0.526, 19.054], [3.561, 9.304, 12.356], [4.046, 3.917, 16.187], [2.684, 5.521, 16.781], [-0.029, 2.035, 13.51], [1.725, 8.927, 15.383], [3.239, 2.859, 20.811], [6.765, 5.363, 15.013], [9.917, 3.954, 13.453], [5.274, 6.788, 14.962]]}, "run_times": ["melt and quench of 2 cells with the learned potential PET-MAD, 64 runs (168 atoms): 2,185 to 7,542 s each on 4 vCPUs (AMD EPYC, Intel Xeon).", "r²SCAN relaxation, 117 runs (168 atoms): 182 to 1,627 s each on 16 vCPUs (AMD EPYC, Intel Xeon).", "HSE06 single point, 3 runs (168 atoms): 560 to 1,955 s each on 16 vCPUs (AMD EPYC, Intel Xeon)."]}